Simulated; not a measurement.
{"formula": "Mg5Al", "space_group": "P-62m", "property": "electric field gradients and quadrupole couplings", "method": {"name": "r²SCAN", "program": "dft", "known_error": "In our tests on 74 crystals, 83 quadrupole couplings of various elements lay typically 10% from the measured ones, and within 25% four times in five, though small ones can be far off."}, "notes": ["The gradients are for atoms at rest. Vzz is the tensor's principal value of largest size. A coupling is the size of eQVzz/h, for the isotope's tabulated quadrupole moment Q (Stone, IAEA, INDC(NDS)-0833, 2021). A site's number counts its element's sites in the structure's order."], "caution": "Some of these results are doubtful; see the notes after them.", "structure": {"cell": {"a": 5.407, "c": 5.039}, "sites": [["Mg", "2c", "1/3", "2/3", 0], ["Mg", "3g", 0.3243, 0, 0.5], ["Al", "1a", 0, 0, 0]], "relaxed_in": "r²SCAN", "starting_structure": "a calculated one, made by putting other elements into a structure from the Materials Project or the Crystallography Open Database and relaxing it with the learned potential PET-OMat"}, "values": {"sites": {"Mg1": {"Vzz_1e21_V_per_m2": 0.04}, "Mg2": {"Vzz_1e21_V_per_m2": -0.18, "asymmetry": 0.9, "isotope": "25Mg", "quadrupole_coupling_size_MHz": 0.857, "highest_NQR_line_MHz": 0.23}, "Al": {"Vzz_1e21_V_per_m2": -0.2, "asymmetry": 0.0, "Vzz_axis": "along c", "isotope": "27Al", "quadrupole_coupling_size_MHz": 0.699, "highest_NQR_line_MHz": 0.21}}}, "ground_state": {"method": "r²SCAN", "program": "dft", "energy_above_hull_meV_per_atom": 28, "magnetic_order": "none"}, "notes_on_the_results": {"notes": ["By Löwdin's projections, Al's p orbital along the axis of Vzz holds 1.22 electrons, and the two across it 1.20 each on average. These counts move charge from anions to cations, so they compare only between sites with like neighbours, and to about 0.03 electron. In our tests an imbalance of under 0.2 electron followed the gradient poorly.", "At Mg1 and Mg2, a coarser mesh of k-points may change the gradient by up to a quarter, or by 0.04 × 10²¹ V/m² where it is small.", "At Mg1 the asymmetry comes out as 0.00, and 25Mg's coupling and highest NQR line as 0.179 and 0.054 MHz. Only Vzz is given as a value, and it shows only that the gradient is near zero, since in a metal so small a one may be mostly the k-mesh's noise.", "Where the asymmetry is near 1, Vzz's sign and axis say little."]}, "run_times": {"this_property": ["r²SCAN single point with electric field gradients, 2 runs (6 atoms): 14 s (1,872 k-points) and 26 s (3,600 k-points) on 4 vCPUs (AMD EPYC).", "r²SCAN single point (6 atoms, 810 k-points): 12 s on 4 vCPUs (AMD EPYC).", "Together these used 3.5 vCPU-minutes."]}}